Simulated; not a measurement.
{"formula": "Al5Ge", "space_group": "Cmmm", "property": "Bader charges", "method": {"name": "r²SCAN, with Bader's analysis of the density", "program": "our DFT code", "known_error": "In our tests on over 100 crystals, our DFT code's and VASP's mean charges of an element differed by 0.01 e in the median, and by about 0.3 e at most, in perchlorates, where our DFT code's match a calculation with all the electrons."}, "notes": ["Sites are numbered by element in the order of the structure's list, and are given only where an element's atoms differ by 0.05 e or more.", "A Bader charge is not an oxidation state: in a salt it's usually smaller, and in an alloy it also counts how the atoms share the space.", "Our own script averages the atoms' charges, and gives any maximum of the density on a bond between two like atoms of a non-metal or metalloid to those atoms.", "Electrons between the atoms, as in an electride, count as an atom's unless the density has a maximum there."], "structure": {"cell": {"a": 3.998, "b": 12.107, "c": 4.027}, "sites": [["Al", "2a", 0, 0, 0], ["Al", "4i", 0, 0.3309, 0], ["Al", "4j", 0, 0.1693, 0.5], ["Ge", "2c", 0.5, 0, 0.5]], "relaxed_in": "r²SCAN", "starting_structure": "a calculated one from the Alexandria database"}, "values": {"mean_charges_e": {"Al": 0.25, "Ge": -1.25}, "charges_of_unlike_sites_e": {"Al1": 0.37, "Al2": 0.22, "Al3": 0.22}, "mean_basin_volumes_Å3": {"Al": 14.9, "Ge": 22.7}}, "ground_state": {"method": "r²SCAN", "program": "our DFT code", "energy_above_hull_meV_per_atom": 105, "magnetic_order": "none"}, "run_times": {"this_property": ["Our DFT code, r²SCAN single point with Bader charges (6 atoms, 900 k-points): 15 s on 4 vCPUs (AMD EPYC)."]}}